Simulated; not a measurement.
{"formula": "MnPd2Te3", "space_group": "C2/m", "property": "orbital make-up of the electronic states", "method": {"name": "r²SCAN, with Löwdin's projections of the states", "program": "our DFT code", "known_error": "In our tests on 61 crystals, our DFT code and VASP agreed within 0.05 eV on a centre and 1 point on a share nine times in ten, but another choice of orbitals often changes a share by 10 to 60% of itself, and typically moves a centre by 0.1 eV, or by 0.3 for an early metal's d and 0.7 for a metal's p."}, "notes": ["Our DFT code projects the states on free atoms' orbitals, made orthogonal by Löwdin's method, and our own script averages over energy, so counts and shares are approximate.", "A shell's centre is the mean energy of the middle 80% of its filled states, over all its element's atoms, and its marks are the means around their 10% and 90% points. Its count includes its share of the bonds, so a formally empty shell has one too.", "Energies are from the Fermi level, and states are counted down to −12 eV, or −17 for Te 5s and Te 5p. A shell may have gaps between its marks, so its centre is a mean and needn't be a level. Weight in a distant band can pull a mark far out, and the centre too.", "Densities of states are of both spins, and are converged to about 5%, except beside narrow peaks and in dips. Those at the Fermi level are averaged over about 0.1 eV, so beside a steep edge they take in its tail.", "The rest of the states lies in shells that aren't named, such as most elements' outer s, or in no orbital, as between the atoms. Most metals' empty p shells aren't projected on, so their neighbours' counts and shares take in part of that weight.", "These states are calculated without spin–orbit coupling, which would split Te 5p.", "The remaining notes are on the crystal's structure and ground state.", "r²SCAN can give a metal moments that are too large, or that the real one lacks, and can choose the wrong order."], "structure": {"cell": {"a": 20.056, "b": 4.084, "c": 7.142, "beta": 94.17}, "sites": [["Mn", "4i", 0.1473, 0, 0.0483], ["Pd", "4i", 0.2126, 0, 0.4114], ["Pd", "4i", 0.4564, 0, 0.8316], ["Te", "4i", 0.0812, 0, 0.3785], ["Te", "4i", 0.2498, 0, 0.7904], ["Te", "4i", 0.4099, 0, 0.1683]], "relaxed_in": "r²SCAN", "starting_structure": "a calculated one from the Alexandria database"}, "values": {"filled_shells": {"Mn 3d": {"electrons_per_atom": 5.5, "centre_eV": -3.31, "lower_mark_eV": -4.6, "upper_mark_eV": -1.4}, "Pd 4d": {"electrons_per_atom": 9.3, "centre_eV": -3.15, "lower_mark_eV": -4.8, "upper_mark_eV": -1.2}, "Te 5s": {"electrons_per_atom": 1.8, "centre_eV": -11.67, "lower_mark_eV": -12.4, "upper_mark_eV": -7.0}, "Te 5p": {"electrons_per_atom": 4.3, "centre_eV": -3.29, "lower_mark_eV": -5.5, "upper_mark_eV": -0.6}}, "states_at_the_fermi_level_per_eV_per_atom": 0.58, "mean_states_per_eV_per_atom_in_ranges_from_the_fermi_level": {"−1.5 to 0 eV": 0.73, "−0.3 to 0 eV": 0.62, "0 to 0.3 eV": 0.57, "0 to 1.5 eV": 0.45}, "shares_at_the_fermi_level_percent": {"Te 5p": 55, "Pd 4d": 27, "Mn 3d": 10, "Te 5s": 1, "the rest": 6}, "states_at_the_fermi_level_per_eV_per_atom_of_its_element": {"Mn 3d": 0.34, "Pd 4d": 0.48, "Te 5s": 0.017, "Te 5p": 0.64}}, "ground_state": {"method": "r²SCAN", "program": "our DFT code", "energy_above_hull_meV_per_atom": 130, "magnetic_order": "antiferromagnetic"}, "notes_on_the_results": {"notes": ["Within 1.5 eV of the Fermi level the density of states, per eV and atom and averaged over about 0.1 eV, is highest (0.90) at −1.15 eV. Within 1.5 eV of the Fermi level it is lowest (0.10) at +1.40 eV."]}, "run_times": {"this_property": ["Our DFT code, r²SCAN single point with density of states (24 atoms, 243 k-points, 1,280-point k-mesh for the density of states, spin-polarised): 5.7 min on 16 vCPUs (AMD EPYC)."]}}